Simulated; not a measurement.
{"formula": "LaPd3Pt2", "space_group": "P6/mmm", "property": "orbital make-up of the electronic states", "method": {"name": "r²SCAN, with Löwdin's projections of the states", "program": "our DFT code", "known_error": "In our tests on 61 crystals, our DFT code and VASP agreed within 0.05 eV on a centre and 1 point on a share nine times in ten, but another choice of orbitals often changes a share by 10 to 60% of itself, and typically moves a centre by 0.1 eV, or by 0.3 for an early metal's d and 0.7 for a metal's p."}, "notes": ["Our DFT code projects the states on free atoms' orbitals, made orthogonal by Löwdin's method, and our own script averages over energy, so counts and shares are approximate.", "A shell's centre is the mean energy of the middle 80% of its filled states, over all its element's atoms, and its marks are the means around their 10% and 90% points. Its count includes its share of the bonds, so a formally empty shell has one too.", "Energies are from the Fermi level, and states are counted down to −12 eV, or −17 for La 5d. A shell may have gaps between its marks, so its centre is a mean and needn't be a level. Weight in a distant band can pull a mark far out, and the centre too.", "Densities of states are of both spins, and are converged to about 5%, except beside narrow peaks and in dips. Those at the Fermi level are averaged over about 0.1 eV, so beside a steep edge they take in its tail.", "The rest of the states lies in shells that aren't named, such as most elements' outer s, or in no orbital, as between the atoms. Most metals' empty p shells aren't projected on, so their neighbours' counts and shares take in part of that weight.", "The d shell of La is wide enough to take in part of the neighbours' states, so its weight in the filled states and at the Fermi level can be too high.", "The f shell of La is empty in the free atom, so its count is mixed in from other states, and its weight in the filled states and at the Fermi level depends much on the projection.", "These states are calculated without spin–orbit coupling, which would split Pt 5d."], "values": {"filled_shells": {"La 5d": {"electrons_per_atom": 1.9, "centre_eV": -2.91, "lower_mark_eV": -5.2, "upper_mark_eV": -0.8}, "La 4f": {"electrons_per_atom": 0.2, "centre_eV": -2.0, "lower_mark_eV": -4.4, "upper_mark_eV": -0.5}, "Pd 4d": {"electrons_per_atom": 9.2, "centre_eV": -2.81, "lower_mark_eV": -4.9, "upper_mark_eV": -0.9}, "Pt 5d": {"electrons_per_atom": 9.0, "centre_eV": -2.85, "lower_mark_eV": -4.9, "upper_mark_eV": -0.9}}, "states_at_the_fermi_level_per_eV_per_atom": 0.79, "mean_states_per_eV_per_atom_in_ranges_from_the_fermi_level": {"−1.5 to 0 eV": 1.33, "−0.3 to 0 eV": 0.76, "0 to 0.3 eV": 0.66, "0 to 1.5 eV": 0.4}, "shares_at_the_fermi_level_percent": {"Pd 4d": 57, "Pt 5d": 27, "La 5d": 4, "La 4f": 1, "the rest": 11}, "states_at_the_fermi_level_per_eV_per_atom_of_its_element": {"La 5d": 0.18, "La 4f": 0.044, "Pd 4d": 0.89, "Pt 5d": 0.64}}, "structure": {"cell": {"a": 5.407, "c": 4.402}, "sites": [["La", "1a", 0, 0, 0], ["Pd", "3g", 0.5, 0, 0.5], ["Pt", "2c", "1/3", "2/3", 0]], "relaxed_in": "r²SCAN", "starting_structure": "a calculated one from the Alexandria database"}, "ground_state": {"method": "r²SCAN", "program": "our DFT code", "energy_above_hull_meV_per_atom": 45, "magnetic_order": "none"}, "notes_on_the_results": {"notes": ["Within 1.5 eV of the Fermi level the density of states, per eV and atom and averaged over about 0.1 eV, is highest (2.66) at the lower end of that range. Within 1.5 eV of the Fermi level it is lowest (0.25) at +1.20 eV."]}, "run_times": {"this_property": ["Our DFT code, r²SCAN single point with density of states (6 atoms, 8×8×8 k-mesh, 2,940-point k-mesh for the density of states): 30 s on 4 vCPUs (AMD EPYC)."]}}